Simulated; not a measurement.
{"formula": "Li4Ba3Sn8", "space_group": "C2/m", "property": "Seebeck coefficient against doping and temperature", "of": {"carriers": "holes"}, "method": {"name": "Boltzmann equation at a constant relaxation time, on r²SCAN's bands with spin–orbit coupling", "program": "The DFT code and BoltzTraP2 26.3.1", "known_error": "In our tests on six undoped semimetals at 300 K, it had the wrong sign in four, and missed the measured coefficients by 9 to 177 μV/K. In later tests with the DFT code on ScAs and WSi₂, whose bands overlap by over 1 eV, it had the right signs, and missed their small coefficients by up to 7 μV/K. Our only test on a doped crystal whose bands overlap by over 0.1 eV in r²SCAN was Cu₃SbSe₄, which is really a semiconductor, and there it missed measured coefficients by up to 340 μV/K. Our checks add no k-points between the lines that a note describes, so a value can occasionally be off by several times what they show, above all where many bands cross near an edge, as in a supercell."}, "notes": ["Each mass is that of one parabolic band with as many holes and the same conductivity or Seebeck coefficient. Those are of the holes alone, and count the undoped crystal's own among them.", "The values without an axis are for grains of all orientations side by side. In so low a symmetry the axes are the conductivity's principal ones, which are found anew at each doping and temperature.", "While one sign of carrier conducts, the coefficient depends on how the relaxation time changes with energy, and not on its length. The second set of values has scattering in proportion to the density of states, which in doped crystals missed measurements by more, nearly always falling short, and sometimes had the wrong sign. Among undoped semimetals it had the measured sign in CoSi, NbP, NbAs, TaAs and ScAs, but on r²SCAN's bands not in Fe₂VAl.", "Doping only moves the Fermi level in the static crystal's bands, which is crude at 10²¹ per cm³. Phonon drag and polarons are left out, and whether the crystal can be so doped or so heated isn't calculated."], "caution": "Some of these results are doubtful; see the notes after them.", "values": {"net_doping_per_cm3": [1e+18, 1e+19, 1e+20, 1e+21], "seebeck_coefficient_microvolt_per_K": {"300 K": [-34, -34, -32, 31], "600 K": [-42, -42, -39, 36], "900 K": [-39, -39, -35, 27]}, "seebeck_coefficient_with_scattering_by_density_of_states_microvolt_per_K": {"300 K": [-6, -6, -4, -4], "600 K": [-14, -14, -14, -14], "900 K": [-20, -20, -20, -21]}, "seebeck_coefficient_by_axis_microvolt_per_K": {"best conducting": {"300 K": [-50, -50, -48, 30], "600 K": [-65, -65, -63, 25], "900 K": [-67, -66, -64, 0]}, "second": {"300 K": [-11, -11, -12, 39], "600 K": [-12, -12, -10, 57], "900 K": [-4, -4, 1, 62]}, "third": {"300 K": [-9, -9, -6, 21], "600 K": [1, 2, 5, 32], "900 K": [17, 18, 21, 37]}}, "conductivity_over_relaxation_time_1e18_per_ohm_m_s": {"300 K": [52, 52, 47, 51], "600 K": [54, 54, 51, 51], "900 K": [57, 57, 55, 54]}, "conductivity_over_relaxation_time_by_axis_1e18_per_ohm_m_s": {"best conducting": {"300 K": [94, 92, 81, 71], "600 K": [98, 97, 89, 72], "900 K": [110, 100, 99, 78]}, "second": {"300 K": [38, 38, 37, 46], "600 K": [37, 37, 37, 47], "900 K": [39, 39, 39, 49]}, "third": {"300 K": [25, 25, 25, 34], "600 K": [26, 26, 26, 34], "900 K": [28, 28, 28, 35]}}, "undoped_seebeck_coefficient_microvolt_per_K": {"300 K": -34, "600 K": -42, "900 K": -39}, "undoped_seebeck_coefficient_with_scattering_by_density_of_states_microvolt_per_K": {"300 K": -6, "600 K": -14, "900 K": -20}, "undoped_seebeck_coefficient_by_axis_microvolt_per_K": {"best conducting": {"300 K": -50, "600 K": -65, "900 K": -67}, "second": {"300 K": -11, "600 K": -12, "900 K": -4}, "third": {"300 K": -9, "600 K": 1, "900 K": 17}}, "undoped_conductivity_over_relaxation_time_1e18_per_ohm_m_s": {"300 K": 52, "600 K": 54, "900 K": 58}, "undoped_conductivity_over_relaxation_time_by_axis_1e18_per_ohm_m_s": {"best conducting": {"300 K": 94, "600 K": 98, "900 K": 110}, "second": {"300 K": 38, "600 K": 37, "900 K": 39}, "third": {"300 K": 25, "600 K": 26, "900 K": 28}}, "undoped_carriers_of_each_sign_per_cm3": {"300 K": 3e+20, "600 K": 3.4e+20, "900 K": 4.2e+20}, "fermi_level_below_the_valence_band_top_eV": {"300 K": [0.38, 0.38, 0.4, 0.6], "600 K": [0.38, 0.39, 0.4, 0.58], "900 K": [0.39, 0.39, 0.41, 0.57]}, "conductivity_mass_in_electron_masses": {"300 K": [0.5, 0.5, 0.51, 0.56], "600 K": [0.51, 0.51, 0.52, 0.6], "900 K": [0.54, 0.55, 0.55, 0.66]}, "seebeck_mass_in_electron_masses": {"300 K": [0.46, 0.47, 0.5, 1.1], "600 K": [0.59, 0.59, 0.63, 0.99], "900 K": [0.69, 0.69, 0.72, 0.93]}, "highest_power_factor_over_relaxation_time_1e10_W_per_m_K2_s": {"300 K": 4.7, "600 K": 6.7, "900 K": 3.9}, "doping_at_that_power_factor_per_cm3": {"300 K": 1e+21, "600 K": 1e+21, "900 K": 1e+21}, "seebeck_coefficient_at_that_power_factor_microvolt_per_K": {"300 K": 31, "600 K": 36, "900 K": 27}, "overlap_of_these_bands_eV": 0.54}, "structure": {"cell": {"a": 18.7, "b": 6.743, "c": 6.863, "beta": 98.29}, "sites": [["Li", "4g", 0, 0.2178, 0], ["Li", "4i", 0.2123, 0, 0.6266], ["Ba", "2c", 0, 0, 0.5], ["Ba", "4i", 0.3227, 0, 0.1906], ["Sn", "4i", 0.1288, 0, 0.9561], ["Sn", "4i", 0.4842, 0, 0.701], ["Sn", "8j", 0.1495, 0.2687, 0.3017]], "relaxed_in": "r²SCAN", "starting_structure": "a calculated one from the Materials Project"}, "ground_state": {"method": "r²SCAN", "program": "dft", "energy_above_hull_meV_per_atom": 0, "magnetic_order": "none"}, "notes_on_the_results": {"notes": ["The undoped crystal's own electrons and holes change the coefficient by 10 μV/K or more up to 10²⁰ per cm³ at 300 K, up to 10²¹ at 600 K and up to 10²¹ at 900 K, and the second set's often at heavier doping and lower temperature too. Those values, of which some even have their sign reversed, hang on the overlap, and on giving electrons and holes the same relaxation time. r²SCAN can close a real gap. HSE06 gives these bands no gap.", "The bands have an overlap of 0.54 eV, against an overlap of 0.54 eV without spin–orbit coupling. A narrow gap or an overlap can change much with the method, and these results with it.", "Within 0.3 eV of their top, the valence bands have maxima at the zone-boundary point k = (1, 0, −0.5) (one valley). Here k is in the reciprocal axes of the conventional cell. Valleys with a barrier of under 15 meV between them count as one. Where two bands cross, the interpolation can make the crossing look like a valley.", "The sums count the calculated bands' states within 1.2 eV of the band edges, with BoltzTraP2's limit on the Fermi function's argument (fd._FD_XMAX) set to 60. For the second set, our script finds the mean squared velocity at each energy in bins of 0.005 meV, on up to eight randomly shifted k-meshes.", "BoltzTraP2 interpolated the bands from 2,789 k-points that symmetry leaves distinct, and misses further points near the edges by about 2 meV. The crystal's lattice planes lie up to 9.3 Å apart, so each k-point near a band edge was put on a line of 16 across the zone, at right angles to those planes. As a check, the sums were repeated with lines of half as many, and with a Fourier series that is smoother from one line to the next, and on a coarser mesh of the interpolated bands, each time with other random shifts. That changes the given tables of Seebeck coefficients and conductivities by 2% or less, with a coefficient's size taken as at least 86 μV/K and at most 500.", "If the real crystal has a gap, even HSE06 may leave it too narrow or closed, since the structure was relaxed without one, which can move the bonds that set it.", "The undoped values hang on the overlap, and the coefficient above all on the assumption that electrons and holes have the same relaxation time.", "The highest power factor is sought among the dopings of 10¹⁷ to 10²¹ per cm³ that give the coefficient the carriers' own sign, and leave the Fermi level within 0.5 eV of the overlap. At 300, 600 and 900 K it is still rising at one of those limits. At 300, 600 and 900 K its coefficient is under 100 μV/K in size, so the carriers' own conduction of heat would leave a poor thermoelectric."]}, "run_times": {"this_property": ["r²SCAN+SOC single point with band energies, 6 runs (15 atoms, 120 k-points): from 63 s (bands at 31 k-points) to 2.7 min (bands at 231 k-points) on 16 vCPUs, summing to 10 min.", "r²SCAN+SOC single point with band energies, 9 runs (15 atoms, 120 k-points): from 2.9 min (bands at 226 k-points) to 9.6 min (bands at 227 k-points) on 16 vCPUs (Intel Xeon), summing to 53 min.", "BoltzTraP2, band interpolation and Boltzmann transport, 4 runs (15 atoms, 14 bands): from 69 s (1,879 irreducible k-points) to 2.3 min (2,789 irreducible k-points) on 4 vCPUs (AMD EPYC), summing to 7.0 min.", "BoltzTraP2, band interpolation and search for valleys (15 atoms, 14 bands, 755 irreducible k-points): 19 s on 4 vCPUs (AMD EPYC).", "Together these used 17 vCPU-hours."]}}